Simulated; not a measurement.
{"material": "amorphous Al₂Mg₂O₅ on 4H-SiC", "family": "amorphous insulators on GaN and silicon carbide", "design": {"channel": "4H-SiC", "host": "Al", "guest": "Mg", "share": 0.5, "nitrogen": 0}, "what": "one cell of amorphous Al₂Mg₂O₅", "formula": "Al28Mg28O70", "method": "Quenched from the melt with the learned potential PET-MAD, which also gave the vibrations, and relaxed with its cell in r²SCAN (our DFT code). The gap with vibrations is from one snapshot, so its difference from the gap at rest is noisy. A gap is at Γ. It passes over one filled level for every 20 anions, and up to as many empty ones that are spread over fewer than ten atoms. The optical permittivity is from r²SCAN in VASP.", "check_against_measurements": {"summary": "Barriers for holes were compared with 18 photoemission values from three groups, mostly of simple oxides on GaN. A change of insulator within one group's values was 0.63 eV off, against 1.03 eV for predicting no change, but among the metal oxides alone it was hardly better than predicting no change. Barriers for electrons failed the same check (1.6 eV off, no better than no change), and oxynitrides, the interface's own dipole and the other properties are unchecked.", "properties": {"barrier for holes": {"bar": "missed, with an error in a change of 0.63 eV, where 0.5 was allowed and predicting no change gives 1.03", "least_change_taken_as_resolved": "0.65 eV"}}, "failed": {"barrier for electrons": "an error in a change of 1.63 eV, against a bar of 0.50 and 1.60 for predicting no change"}}, "known_limit": "Against 12 measured cases on GaN and SiC, ten of this method's conduction edges were within about 0.8 eV, as often high as low. MgO's was about 3 eV too low, and that of an oxide of Al and Ti 1.5 eV too high. So a change in the barrier for electrons between insulators was no better than predicting none.", "caveats": ["By our own rule, a cell is partly crystallised if its cations' strongest Bragg peak is over half a perfect crystal's. Glassy ones have 0.15 to 0.4 of it, and some lie between.", "The hybrid's gaps of these glasses can miss those of real films by about 2 eV either way. Silica's is 9.9 eV against a measured 8.9 (Afanas'ev and Stesmans, 2000), and MgO's barriers on GaN are 2.3 eV for holes and 0.1 for electrons, against a measured 1.2 and 2.8 (Supardan and colleagues, 2019)."], "quench_ps": 14.4, "partly_crystallised": false, "density_g_cm3": 2.829, "optical_permittivity_zz": 2.67, "gap_ev": {"r2scan": 4.083, "hse06": 5.125, "dielectric_dependent_pbe0": 7.093, "dielectric_dependent_pbe0_with_vibrations": 6.702}, "cations": {"Al": {"anions_around": 4.25, "median_bond_angstrom": 1.781}, "Mg": {"anions_around": 4.643, "median_bond_angstrom": 2.037}}, "largest_force_left_ev_angstrom": 0.04, "structure_from_learned_potential": {"lattice_angstrom": [[11.455, 0.0, 0.0], [0.0, 11.455, 0.0], [0.0, 0.0, 11.455]], "sites_fractional": [["Al", 0.8683, 0.1622, 0.6721], ["Mg", 0.1763, 0.0342, 0.7432], ["Mg", 0.6568, 0.1487, 0.4513], ["O", 0.1651, 0.6485, 0.7607], ["O", 0.4704, 0.3789, 0.2398], ["O", 0.4592, 0.8777, 0.5366], ["Al", 0.3063, 0.9116, 0.5722], ["O", 0.8515, 0.6892, 0.4006], ["O", 0.0807, 0.7998, 0.3588], ["O", 0.0601, 0.84, 0.8047], ["Mg", 0.5937, 0.8015, 0.9568], ["Mg", 0.5893, 0.2364, 0.6622], ["O", 0.202, 0.1632, 0.6002], ["O", 0.3377, 0.9511, 0.7326], ["Al", 0.6374, 0.5292, 0.8799], ["Mg", 0.3394, 0.1399, 0.4675], ["Al", 0.9242, 0.231, 0.3904], ["O", 0.0404, 0.6978, 0.5729], ["Mg", 0.425, 0.7063, 0.5072], ["O", 0.3971, 0.6268, 0.1287], ["Mg", 0.8504, 0.6315, 0.8052], ["Mg", 0.4122, 0.0561, 0.8737], ["O", 0.6961, 0.297, 0.1929], ["Al", 0.8982, 0.7513, 0.5386], ["O", 0.8765, 0.4802, 0.1246], ["O", 0.9425, 0.8966, 0.006], ["O", 0.1406, 0.2437, 0.0706], ["O", 0.7774, 0.465, 0.8746], ["Mg", 0.0778, 0.8398, 0.0903], ["O", 0.3556, 0.8376, 0.1763], ["O", 0.0348, 0.0703, 0.3794], ["Al", 0.9798, 0.5769, 0.0647], ["O", 0.9525, 0.0288, 0.7019], ["Mg", 0.0216, 0.0139, 0.5421], ["O", 0.6745, 0.5542, 0.549], ["Mg", 0.8002, 0.9425, 0.6589], ["O", 0.5285, 0.1875, 0.8166], ["O", 0.0919, 0.4714, 0.0503], ["O", 0.1486, 0.9263, 0.6086], ["O", 0.0855, 0.3033, 0.4061], ["O", 0.4402, 0.5312, 0.5257], ["Al", 0.9784, 0.6926, 0.3064], ["Mg", 0.8585, 0.4748, 0.2947], ["O", 0.3087, 0.7078, 0.3652], ["Mg", 0.5152, 0.9114, 0.3644], ["Mg", 0.385, 0.7752, 0.7579], ["Al", 0.2392, 0.2723, 0.7114], ["Al", 0.5614, 0.9811, 0.584], ["O", 0.8568, 0.3707, 0.4284], ["Al", 0.8288, 0.9122, 0.1057], ["Al", 0.2134, 0.3861, 0.0763], ["Mg", 0.3582, 0.0311, 0.168], ["O", 0.619, 0.3154, 0.4409], ["O", 0.3004, 0.9748, 0.4267], ["Mg", 0.2423, 0.8625, 0.3109], ["Mg", 0.6516, 0.055, 0.8363], ["O", 0.8506, 0.2515, 0.0386], ["O", 0.3412, 0.3886, 0.9956], ["Al", 0.1367, 0.4424, 0.3617], ["O", 0.1998, 0.5021, 0.4942], ["O", 0.6774, 0.6788, 0.8618], ["Al", 0.4144, 0.7084, 0.2559], ["Al", 0.8058, 0.1903, 0.1851], ["O", 0.429, 0.7657, 0.9228], ["O", 0.8912, 0.9016, 0.2481], ["O", 0.7978, 0.14, 0.3505], ["Al", 0.0273, 0.9392, 0.3055], ["Al", 0.1008, 0.7081, 0.8837], ["O", 0.8924, 0.9041, 0.5059], ["Al", 0.9618, 0.955, 0.8589], ["Al", 0.3394, 0.7472, 0.0431], ["O", 0.3581, 0.3597, 0.6827], ["O", 0.5019, 0.1221, 0.5526], ["O", 0.8979, 0.2615, 0.7823], ["Mg", 0.9038, 0.1616, 0.9156], ["Mg", 0.1246, 0.1592, 0.2491], ["O", 0.9159, 0.5133, 0.6964], ["Mg", 0.4538, 0.471, 0.0958], ["O", 0.954, 0.1928, 0.5474], ["Al", 0.6131, 0.3718, 0.2955], ["Al", 0.1882, 0.1384, 0.9672], ["O", 0.3047, 0.0526, 0.0101], ["Mg", 0.0778, 0.5285, 0.6592], ["Mg", 0.744, 0.3918, 0.0475], ["O", 0.6285, 0.9256, 0.7128], ["O", 0.6896, 0.846, 0.0931], ["Al", 0.7276, 0.4103, 0.5051], ["O", 0.031, 0.5484, 0.3321], ["Al", 0.8345, 0.3973, 0.749], ["Al", 0.5452, 0.5457, 0.6357], ["O", 0.69, 0.5024, 0.3138], ["Al", 0.3456, 0.3108, 0.2914], ["O", 0.7568, 0.0528, 0.1264], ["Al", 0.0903, 0.263, 0.5529], ["O", 0.5471, 0.4702, 0.7695], ["O", 0.5915, 0.4649, 0.0074], ["O", 0.7292, 0.1131, 0.6308], ["O", 0.5213, 0.0087, 0.2218], ["Al", 0.6153, 0.987, 0.1058], ["O", 0.3011, 0.1662, 0.2676], ["O", 0.9911, 0.7006, 0.1559], ["Mg", 0.4457, 0.3469, 0.8525], ["O", 0.3372, 0.3122, 0.4437], ["O", 0.8182, 0.7602, 0.6712], ["O", 0.1189, 0.3584, 0.6682], ["O", 0.2288, 0.4028, 0.2375], ["Mg", 0.1759, 0.6738, 0.4624], ["O", 0.9705, 0.6437, 0.9267], ["O", 0.5081, 0.6909, 0.6694], ["O", 0.0636, 0.0716, 0.9004], ["Al", 0.1319, 0.7804, 0.6703], ["O", 0.1913, 0.7486, 0.0006], ["O", 0.5571, 0.9846, 0.9624], ["Al", 0.3338, 0.4281, 0.542], ["O", 0.1371, 0.9614, 0.2001], ["Mg", 0.984, 0.3378, 0.096], ["O", 0.2759, 0.7554, 0.5976], ["O", 0.2531, 0.1838, 0.8319], ["Mg", 0.6769, 0.6445, 0.3947], ["O", 0.6495, 0.9699, 0.4532], ["Mg", 0.7988, 0.9688, 0.3775], ["Mg", 0.6537, 0.7569, 0.711], ["O", 0.7295, 0.3465, 0.647], ["O", 0.5368, 0.7359, 0.3456], ["O", 0.8156, 0.021, 0.8646], ["O", 0.9549, 0.2402, 0.2349]]}, "structure_after_r2scan": {"lattice_angstrom": [[11.524, 0.167, -0.006], [0.167, 11.409, -0.01], [-0.006, -0.01, 11.412]], "sites_fractional": [["Al", 0.8703, 0.1644, 0.6697], ["Mg", 0.174, 0.0374, 0.7425], ["Mg", 0.6585, 0.1457, 0.4511], ["O", 0.1651, 0.6435, 0.7613], ["O", 0.4717, 0.3791, 0.2422], ["O", 0.456, 0.8789, 0.5288], ["Al", 0.3032, 0.9123, 0.5725], ["O", 0.8517, 0.6945, 0.403], ["O", 0.0807, 0.7979, 0.3576], ["O", 0.0593, 0.836, 0.8065], ["Mg", 0.592, 0.8032, 0.9581], ["Mg", 0.5913, 0.2375, 0.6571], ["O", 0.2041, 0.1639, 0.6006], ["O", 0.3386, 0.9537, 0.7305], ["Al", 0.6355, 0.5333, 0.8826], ["Mg", 0.3391, 0.1392, 0.4671], ["Al", 0.9246, 0.2216, 0.3898], ["O", 0.0423, 0.6983, 0.5735], ["Mg", 0.4257, 0.7063, 0.5068], ["O", 0.3954, 0.626, 0.1291], ["Mg", 0.8492, 0.6331, 0.8085], ["Mg", 0.4103, 0.0585, 0.8695], ["O", 0.6969, 0.3001, 0.1924], ["Al", 0.8998, 0.7536, 0.5417], ["O", 0.8765, 0.4806, 0.1252], ["O", 0.9422, 0.8968, 0.005], ["O", 0.1426, 0.2412, 0.0738], ["O", 0.7751, 0.4661, 0.875], ["Mg", 0.0761, 0.8378, 0.0911], ["O", 0.3566, 0.8388, 0.1778], ["O", 0.0302, 0.0708, 0.3782], ["Al", 0.9792, 0.5754, 0.0664], ["O", 0.9557, 0.0305, 0.7041], ["Mg", 0.0214, 0.0127, 0.5425], ["O", 0.6738, 0.5584, 0.552], ["Mg", 0.8007, 0.9468, 0.6638], ["O", 0.5274, 0.1897, 0.8122], ["O", 0.0909, 0.4676, 0.0494], ["O", 0.1474, 0.9249, 0.6128], ["O", 0.0908, 0.2996, 0.4023], ["O", 0.4394, 0.5306, 0.5314], ["Al", 0.9777, 0.6913, 0.3079], ["Mg", 0.8627, 0.4655, 0.296], ["O", 0.311, 0.7094, 0.367], ["Mg", 0.5209, 0.9068, 0.3584], ["Mg", 0.3868, 0.7782, 0.7591], ["Al", 0.2369, 0.2735, 0.712], ["Al", 0.557, 0.9784, 0.5795], ["O", 0.8583, 0.3636, 0.4312], ["Al", 0.8288, 0.9118, 0.1041], ["Al", 0.2142, 0.3826, 0.0767], ["Mg", 0.361, 0.0297, 0.1649], ["O", 0.6197, 0.3136, 0.4431], ["O", 0.2884, 0.9781, 0.4297], ["Mg", 0.2416, 0.8647, 0.3118], ["Mg", 0.6491, 0.0565, 0.8348], ["O", 0.8506, 0.2518, 0.0376], ["O", 0.3425, 0.3849, 0.9965], ["Al", 0.1376, 0.4403, 0.3612], ["O", 0.2011, 0.5026, 0.4909], ["O", 0.6763, 0.6819, 0.8608], ["Al", 0.4145, 0.7066, 0.2565], ["Al", 0.806, 0.1904, 0.1834], ["O", 0.429, 0.7681, 0.9249], ["O", 0.8917, 0.9017, 0.2465], ["O", 0.7974, 0.136, 0.3482], ["Al", 0.0259, 0.9392, 0.3038], ["Al", 0.1011, 0.7032, 0.8854], ["O", 0.8934, 0.9064, 0.5086], ["Al", 0.9629, 0.9544, 0.8581], ["Al", 0.3388, 0.748, 0.0438], ["O", 0.3536, 0.3609, 0.6856], ["O", 0.5025, 0.122, 0.5494], ["O", 0.8968, 0.2633, 0.7804], ["Mg", 0.9002, 0.1613, 0.9126], ["Mg", 0.1273, 0.1588, 0.2522], ["O", 0.9126, 0.5158, 0.6964], ["Mg", 0.4528, 0.4686, 0.0955], ["O", 0.9587, 0.191, 0.5475], ["Al", 0.6137, 0.3716, 0.2982], ["Al", 0.186, 0.135, 0.9681], ["O", 0.3054, 0.0491, 0.0076], ["Mg", 0.0737, 0.5303, 0.6602], ["Mg", 0.7454, 0.396, 0.0483], ["O", 0.6267, 0.9289, 0.709], ["O", 0.6916, 0.8473, 0.0916], ["Al", 0.727, 0.4123, 0.5014], ["O", 0.0262, 0.5432, 0.3314], ["Al", 0.832, 0.4004, 0.7469], ["Al", 0.5458, 0.5483, 0.6383], ["O", 0.695, 0.4966, 0.3269], ["Al", 0.3489, 0.3099, 0.2922], ["O", 0.7558, 0.0547, 0.1224], ["Al", 0.0908, 0.2634, 0.5505], ["O", 0.5435, 0.4756, 0.7741], ["O", 0.5939, 0.4751, 0.014], ["O", 0.7338, 0.1164, 0.6259], ["O", 0.5228, 0.0087, 0.2198], ["Al", 0.617, 0.9899, 0.1033], ["O", 0.3052, 0.1655, 0.2675], ["O", 0.9913, 0.6993, 0.1569], ["Mg", 0.4427, 0.3503, 0.8472], ["O", 0.3409, 0.312, 0.4447], ["O", 0.8197, 0.7639, 0.6741], ["O", 0.1165, 0.3603, 0.6654], ["O", 0.2311, 0.4025, 0.2372], ["Mg", 0.1795, 0.6751, 0.4637], ["O", 0.9712, 0.6418, 0.9277], ["O", 0.5096, 0.696, 0.6688], ["O", 0.0623, 0.0702, 0.9032], ["Al", 0.1331, 0.7782, 0.6727], ["O", 0.1914, 0.7458, 0.0019], ["O", 0.5565, 0.9873, 0.9607], ["Al", 0.3343, 0.4287, 0.5432], ["O", 0.1347, 0.9612, 0.1991], ["Mg", 0.9844, 0.3348, 0.0937], ["O", 0.2779, 0.7548, 0.6006], ["O", 0.2473, 0.1834, 0.8325], ["Mg", 0.681, 0.646, 0.3974], ["O", 0.6499, 0.9645, 0.4515], ["Mg", 0.7993, 0.9644, 0.378], ["Mg", 0.6553, 0.7585, 0.7077], ["O", 0.7265, 0.3511, 0.6465], ["O", 0.5381, 0.7314, 0.3433], ["O", 0.8138, 0.02, 0.8594], ["O", 0.9524, 0.2396, 0.2343]]}, "run_times": ["r²SCAN and HSE06 on the channel's crystal in our DFT code (8 atoms): 8 s on 16 vCPUs (Intel Xeon).", "melt, quench and vibrations of the glass with PET-MAD, 6 runs (126 atoms): 1,269 to 2,663 s each on 4 vCPUs (AMD EPYC, Intel Xeon).", "r²SCAN relaxation of the glass in our DFT code, 6 runs (126 atoms): 90 to 244 s each on 16 vCPUs (AMD EPYC, Intel Xeon).", "levels of the glass in our DFT code, once with HSE06 and twice with dielectric-dependent PBE0, 6 runs (126 atoms): 185 to 324 s each on 16 vCPUs (AMD EPYC).", "melt and quench of the insulator on the channel with PET-MAD, 10 runs (297 atoms): 968 to 2,097 s each on 16 vCPUs (AMD EPYC, Intel Xeon).", "r²SCAN relaxation of the stack in our DFT code, 10 runs (393 atoms): 152 to 564 s each on 16 vCPUs (AMD EPYC, Intel Xeon)."]}